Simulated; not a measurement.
{"formula": "GaSnF5", "space_group": "C2/c", "property": "phonon spectrum", "method": {"name": "harmonic phonons by finite displacements in r²SCAN", "program": "Our DFT code for the forces and phonopy 4.13 for the dynamical matrices, with our own scripts for the force constants, their interpolation and the sums", "known_error": "In our tests of r²SCAN, 11 of 136 crystals with a measured structure had an imaginary mode, and in 7 crystals whose lowest mode was at 20i to 73i cm⁻¹, VASP's lay within 9 cm⁻¹ of it. Those tests had phonopy's usual interpolation, and not this one, which hasn't been tested against measurement. It's least sure for the softest sound waves, which it can make too stiff or too soft, above all in layers, chains or molecules."}, "notes": ["The force constants are from frozen waves at 6 distinct wavevectors, on a superlattice that is at least 10 Å across.", "The LO–TO splitting is from Born charges and ε∞ found by perturbation theory in our DFT code with r²SCAN.", "The optical frequencies at Γ are without the shift of the longitudinal modes.", "The zone's boundary is listed only where a wave doubles the cell.", "A negative frequency is an imaginary one.", "Wavevectors q are in the reciprocal axes of the conventional cell.", "The values leave out spin–orbit coupling.", "The remaining notes are on the crystal's structure and ground state.", "The gap of a halide in r²SCAN is typically 25 to 35% too narrow, by our tests."], "caution": "Some of these results are doubtful; see the notes after them.", "structure": {"cell": {"a": 7.309, "b": 7.459, "c": 7.27, "beta": 98.74}, "sites": [["Ga", "4a", 0, 0, 0], ["Sn", "4e", 0, 0.547, 0.25], ["F", "4e", 0, 0.0852, 0.25], ["F", "8f", 0.082, 0.2308, 0.5953], ["F", "8f", 0.2461, 0.0678, 0.0111]], "relaxed_in": "r²SCAN", "starting_structure": "a calculated one from the Alexandria database"}, "values": {"has_imaginary_modes": true, "most_imaginary_frequency_cm-1": -71, "most_imaginary_at": "Γ", "highest_frequency_cm-1": 595, "optical_frequencies_at_gamma_cm-1": [-71, 48, 65, 95, 110, 112, 114, 127, 138, 139, 166, 173, 179, 193, 193, 203, 213, 215, 228, 238, 266, 266, 286, 301, 305, 312, 323, 327, 360, 367, 368, 370, 437, 474, 498, 500, 519, 539, 582], "highest_longitudinal_frequency_at_gamma_cm-1": 595, "frequencies_at_zone_boundary_cm-1": {"q = (1, 0, 0)": [-58, 20, 42, 54, 58, 72, 100, 105, 118, 137, 142, 151, 156, 158, 164, 173, 183, 187, 193, 213, 223, 227, 245, 257, 268, 272, 282, 312, 318, 337, 339, 343, 373, 374, 437, 472, 477, 499, 502, 520, 533, 577], "q = (1/2, 1/2, 1/2)": [37, 42, 54, 64, 78, 84, 98, 101, 103, 115, 138, 140, 153, 155, 159, 166, 171, 186, 199, 222, 237, 248, 257, 265, 275, 284, 289, 306, 315, 321, 328, 342, 377, 395, 428, 428, 451, 461, 525, 526, 579, 581], "q = (1/2, 1/2, 0)": [41, 43, 52, 63, 70, 89, 92, 98, 109, 114, 139, 150, 160, 160, 164, 172, 172, 189, 200, 206, 219, 228, 238, 273, 280, 285, 302, 306, 314, 320, 331, 365, 377, 383, 396, 437, 469, 495, 500, 545, 579, 579], "q = (0, 0, 1/2)": [43, 43, 52, 52, 74, 74, 85, 85, 117, 117, 131, 131, 145, 145, 188, 188, 201, 201, 206, 206, 231, 231, 266, 266, 296, 296, 305, 305, 324, 324, 329, 329, 367, 367, 426, 426, 474, 474, 518, 518, 584, 584], "q = (1, 0, 1/2)": [52, 52, 70, 70, 75, 75, 100, 100, 127, 127, 140, 140, 154, 154, 173, 173, 180, 180, 205, 205, 233, 233, 246, 246, 282, 282, 290, 290, 321, 321, 344, 344, 389, 389, 424, 424, 473, 473, 512, 512, 573, 573]}, "dispersion_cm-1": {"(ζ, 0, 0)": {"ζ = 0": [-71, 0, 0, 0, 48, 65, 95, 112, 114, 122, 138, 139, 163, 166, 175, 179, 193, 200, 213, 214, 215, 228, 238, 266, 270, 286, 305, 312, 323, 327, 328, 360, 367, 368, 370, 441, 473, 498, 519, 539, 582, 593], "ζ = 1/2*": [23, 26, 49, 57, 77, 80, 97, 100, 116, 120, 144, 148, 152, 161, 170, 171, 176, 194, 200, 200, 218, 227, 233, 271, 277, 286, 300, 307, 319, 328, 334, 366, 368, 387, 392, 440, 473, 497, 499, 535, 577, 581], "ζ = 1": [-58, 20, 42, 54, 58, 72, 100, 105, 118, 137, 142, 151, 156, 158, 164, 173, 183, 187, 193, 213, 223, 227, 245, 257, 268, 272, 282, 312, 318, 337, 339, 343, 373, 374, 437, 472, 477, 499, 502, 520, 533, 577]}, "(0, ζ, 0)": {"ζ = 0": [-71, 0, 0, 0, 48, 65, 95, 110, 112, 115, 127, 139, 166, 168, 173, 179, 193, 200, 203, 213, 217, 234, 238, 266, 266, 286, 301, 305, 312, 327, 330, 367, 368, 370, 389, 437, 498, 500, 518, 539, 574, 582], "ζ = 1/2*": [-62, 32, 42, 51, 55, 67, 98, 108, 112, 123, 139, 146, 156, 163, 170, 171, 185, 194, 197, 210, 224, 226, 249, 264, 269, 279, 286, 311, 323, 329, 331, 355, 373, 375, 414, 434, 499, 503, 516, 527, 552, 578], "ζ = 1": [-58, 20, 42, 54, 58, 72, 100, 105, 118, 137, 142, 151, 156, 158, 164, 173, 183, 187, 193, 213, 223, 227, 245, 257, 268, 272, 282, 312, 318, 337, 339, 343, 373, 374, 437, 472, 477, 499, 502, 520, 533, 577]}, "(0, 0, ζ)": {"ζ = 0": [-71, 0, 0, 0, 65, 68, 95, 112, 113, 114, 133, 138, 139, 166, 173, 179, 193, 202, 213, 215, 228, 238, 263, 266, 286, 287, 305, 312, 323, 324, 327, 360, 367, 368, 370, 460, 473, 499, 519, 539, 555, 582], "ζ = 1/4*": [-45, 28, 30, 51, 65, 68, 92, 101, 111, 126, 130, 130, 140, 164, 179, 182, 193, 203, 208, 213, 227, 236, 264, 267, 287, 294, 304, 310, 322, 324, 329, 346, 367, 369, 386, 457, 474, 485, 518, 524, 573, 584], "ζ = 1/2": [43, 43, 52, 52, 74, 74, 85, 85, 117, 117, 131, 131, 145, 145, 188, 188, 201, 201, 206, 206, 231, 231, 266, 266, 296, 296, 305, 305, 324, 324, 329, 329, 367, 367, 426, 426, 474, 474, 518, 518, 584, 584]}}, "density_of_states": {"bin_width_cm-1": 40, "percent_of_modes": [3, 10, 9, 10, 11, 9, 7, 9, 7, 6, 3, 5, 4, 3, 4], "percent_imaginary": 0.7}, "mean_frequency_cm-1": null, "zero_point_energy_meV_per_atom": null, "vibrational_entropy_J_per_K_mol_atoms": null, "isochoric_heat_capacity_J_per_K_mol_atoms": null}, "ground_state": {"method": "r²SCAN", "program": "our DFT code", "energy_above_hull_meV_per_atom": 20, "magnetic_order": "none"}, "notes_on_the_results": {"notes": ["For the interpolation, each force constant, apart from the dipoles' part, which is summed by Ewald's method, is shared among its pair's periodic images, with weights that fall as the seventh power of their distance, and the shares are then adjusted to meet Born and Huang's conditions of rotational invariance and zero stress. That leaves the modes at the superlattice's own wavevectors as they were calculated.", "There are imaginary modes at 2 of the 6 wavevectors that were calculated. The lowest calculated mode is 71i cm⁻¹ at Γ. It has 98% of its kinetic energy on F. F moves furthest. So the crystal would distort at 0 K, unless zero-point motion prevents it. Heat can make such a structure stable, which harmonic phonons can't show.", "The sums over the modes don't count as values, since they need every mode to be real. With every imaginary mode, which is 0.7% of all, taken as a real one of the same size, the sums over the zone give a mean frequency of 254 cm⁻¹, a zero-point energy of 47.3 meV per atom, and at 298 K an entropy of 27.5 and a heat capacity of 21.4 J/(K·mol of atoms).", "The dispersion's lines are in the reciprocal axes of the conventional cell, and run from Γ up to the wave that doubles the primitive cell. A point with * is interpolated, which is least sure for the lowest branches, and can make a real mode imaginary, or an imaginary one real. At ζ = 0 the longitudinal modes have their shift for that direction.", "The remaining notes are on the crystal's structure and ground state.", "The crystal's relaxation moved far from the starting structure."]}, "run_times": {"this_property": ["Our DFT code, r²SCAN single point, 27 runs (14 atoms, 64 k-points): 13 to 20 s each on 4 vCPUs (AMD EPYC), summing to 7.5 min.", "Our DFT code, r²SCAN single point, 80 runs (28 atoms, 32 k-points): 8 to 16 s each on 16 vCPUs (AMD EPYC), summing to 15 min.", "Our DFT code, r²SCAN DFPT permittivity and Born charges with their ground state (14 atoms, 50 k-points, further k-points of its own for the field's response): 14 s on 16 vCPUs (AMD EPYC).", "phonopy, phonon spectrum and thermal properties from given force constants (14 atoms): 4 s on 4 vCPUs (AMD EPYC).", "phonopy, phonon spectrum and thermal properties from given force constants (14 atoms): 31 s on 1 vCPU (Intel Xeon).", "phonopy, phonon density of states from given force constants (14 atoms): 10 s on 1 vCPU (Intel Xeon).", "phonopy, phonon dispersion from given force constants (14 atoms): 1 s on 1 vCPU (Intel Xeon).", "Together these used 4.6 vCPU-hours."]}}